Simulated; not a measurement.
{"material": "amorphous SiO₂/largely crystalline HfO₂ with an oxide layer of 75% Pm and 25% Mg", "family": "dipole layers between amorphous silica and largely crystalline hafnia", "design": {"dopant": "Pm", "codopant": "Mg", "share": 25}, "added_cations_1e14_per_cm2": {"Mg": 1.81, "Pm": 5.44}, "method": "Learned potentials made this structure. NEP89 quenched the two films, and PET-MAD relaxed them, and then, with every mass set to 25 u, melted the middle of the stack at 5000 K, held it at 3200 K for 4.5 ps, cooled it to 1400 K in 9 ps and then to 100 K, and relaxed it. r²SCAN in our DFT code at 500 eV (PAW, Γ point, dipole correction) then relaxed it for up to 12 steps, towards 0.12 eV/Å. Atoms tagged 0 stayed where the potentials put them, and those tagged 2 moved as one body. The undoped stacks' and crystalline oxides' values were calculated beforehand in our DFT code, with the same PAW files. A threshold shift is the vacuum step of a blank, which is the same stack with a layer of HfO₂, less this stack's. The learned potential is poor for open 4f shells, so it melted La in place of Pm, and only the DFT relaxation tells the two apart. There Pm is trivalent, with its 4f electrons held in the core, so their levels are left out of the gap.", "check_against_measurements": "This method missed its check: for six elements, differences between mean shifts were 0.32 V off, where 0.25 was allowed and predicting no change gives 0.44. That supports a large change's direction, and not its size. The other quantities are unchecked. No measured shift was compared for Pm.", "limits": "There is no silicon channel, gate metal or fixed charge, and the layer was put at the interface by hand. The potentials have no explicit long-range electrostatics. PET-MAD's energies favour large dipoles more than r²SCAN's do, so it probably exaggerates differences between layers. The slab's free faces can set its gap. The melt's height is fixed by an assumed volume for each oxide, which the added thickness mostly repeats.", "note": "This is one small glass. Its step scatters from glass to glass by 0.6 to 1.2 V, depending on the layer, so only the mean of many is a prediction. A state's shares are as our DFT code divides it among the atoms, and another division would give other shares.", "caution": "Some of these results are doubtful; see the notes after them.", "zero_of_the_shifts": "The blank only adds HfO₂ to HfO₂, which should shift nothing, yet its vacuum step lies 0.26 ± 0.05 V from that of the stack with no layer, for an unknown cause. So the zero of these shifts is unsure by about that much, and those from the blank were mostly more negative than the measured ones.", "threshold_shift_of_all_cells_V": {"mean": -0.619, "standard_error": 0.078, "cells": 128, "mean_from_the_stack_with_no_layer": -0.355}, "r2SCAN": {"vacuum_step_hafnia_less_silica_eV": -0.15, "slab_gap_eV": 4.227, "highest_filled_state_shares": {"O": 0.95, "Si": 0.0, "Hf": 0.03, "Pm": 0.01, "Mg": 0.0}, "lowest_empty_state_shares": {"O": 0.68, "Si": 0.15, "Hf": 0.03, "Pm": 0.1, "Mg": 0.05}, "threshold_shift_V": -1.245, "largest_force_left_eV_per_angstrom": 0.202, "dopants": {"Mg": {"effective_coordination_number": 4.01, "oxygen_bond_angstrom": 2.016, "share_of_its_oxygens_on_Si": 0.75, "share_of_its_oxygens_on_Hf": 0.38}, "Pm": {"effective_coordination_number": 5.4, "oxygen_bond_angstrom": 2.376, "share_of_its_oxygens_on_Si": 0.25, "share_of_its_oxygens_on_Hf": 0.82}}, "Si_O_Si_bridges": 43, "oxygens_on_one_Si": 10, "O_O_bonds": 0}, "structure_from_the_learned_potentials": {"cell_angstrom": [10.5, 10.5, 29.0], "elements": "O O Si O Si O O O O O Si Si O O O O O O O Si O O Si O O O O O Si O O O O Si O Si O Si O O Si O O O Si O O O Si O Si Si Si Si Si O O O O O O O O O Si Si Si Si O Si O Si O O O Hf O O O O O O O Hf Hf O O O O O Hf Hf O O O O O O Hf Hf O O Hf O Hf O O Hf Hf O Hf Hf O O Hf O Hf O O Hf O O O O O O Hf O Hf O O Hf O O O Hf O Hf Hf O O Hf Hf O O O O O O O Pm Pm O O Pm Pm O Pm O Pm Mg O Mg", "tags": "1110110010000111110001001100101010111010100110110100000000110000011111112122121211122221112122111121111112211221122212222121222211221112112221121111111111111111111", "positions_angstrom": [[0.787, 5.768, 11.969], [10.205, 4.313, 9.478], [2.44, 0.343, 9.397], [2.556, 7.418, 8.685], [2.085, 5.002, 11.292], [6.531, 2.52, 12.838], [2.048, 0.667, 7.858], [3.734, 3.728, 5.924], [1.377, 9.656, 9.857], [0.396, 8.59, 7.64], [4.088, 7.032, 8.334], [5.14, 9.681, 6.805], [4.251, 5.845, 7.247], [1.963, 3.55, 11.97], [9.669, 10.176, 13.27], [8.958, 4.383, 12.056], [0.326, 7.355, 9.998], [1.217, 8.282, 12.402], [7.866, 5.01, 7.535], [4.957, 4.532, 6.609], [5.914, 10.472, 8.007], [8.253, 10.471, 9.322], [1.022, 4.642, 8.498], [4.654, 8.32, 7.545], [6.471, 1.621, 10.344], [6.258, 9.022, 10.157], [7.579, 8.41, 7.836], [7.849, 2.363, 8.275], [10.186, 10.305, 14.816], [9.134, 9.117, 5.763], [0.615, 4.229, 15.105], [1.551, 3.405, 7.586], [7.525, 4.239, 9.91], [1.189, 8.236, 8.988], [5.41, 0.103, 12.109], [0.151, 7.245, 11.6], [4.442, 8.184, 11.717], [7.139, 3.821, 8.355], [3.407, 5.781, 11.747], [9.204, 5.132, 5.392], [1.422, 7.991, 14.066], [6.347, 9.361, 5.73], [3.873, 10.435, 6.132], [2.113, 4.986, 9.657], [4.94, 9.528, 10.967], [7.524, 7.031, 5.649], [5.998, 5.976, 12.062], [2.163, 1.726, 10.142], [2.306, 0.413, 6.274], [3.862, 10.202, 9.919], [7.704, 5.474, 5.987], [7.001, 9.549, 8.83], [0.225, 5.644, 5.78], [2.143, 3.384, 6.044], [7.676, 8.526, 6.21], [5.615, 3.677, 7.826], [6.231, 4.824, 5.58], [2.024, 1.841, 5.541], [4.86, 6.598, 9.681], [9.086, 2.2, 10.57], [0.423, 7.21, 5.324], [0.58, 5.734, 7.374], [1.295, 9.807, 5.608], [1.266, 4.502, 5.215], [0.193, 8.676, 6.049], [4.73, 6.608, 11.315], [9.029, 3.862, 10.528], [7.942, 1.519, 9.651], [9.166, 7.521, 11.994], [5.68, 1.696, 11.75], [3.616, 3.373, 18.84], [2.624, 2.091, 11.681], [9.149, 6.854, 21.95], [1.943, 8.457, 17.76], [7.399, 9.606, 23.724], [5.652, 8.318, 23.344], [6.086, 0.289, 18.128], [2.154, 4.334, 21.76], [3.581, 8.342, 19.784], [3.903, 1.924, 23.782], [1.015, 3.052, 17.456], [2.124, 0.906, 12.591], [2.873, 0.4, 17.867], [9.155, 3.075, 23.348], [0.401, 0.49, 22.249], [5.657, 4.326, 21.763], [0.405, 1.924, 23.777], [5.909, 4.537, 14.769], [0.647, 0.628, 20.088], [7.522, 0.232, 20.261], [9.15, 8.318, 23.342], [8.98, 8.825, 19.78], [3.896, 9.608, 23.718], [7.4, 7.166, 23.77], [3.985, 0.421, 20.111], [0.504, 5.436, 20.076], [3.844, 5.725, 20.084], [7.527, 7.35, 16.221], [7.401, 5.735, 22.244], [7.135, 9.177, 16.989], [8.759, 9.934, 18.161], [8.3, 3.662, 14.891], [5.416, 9.26, 19.609], [10.368, 1.28, 15.361], [2.162, 6.817, 19.424], [3.898, 7.168, 23.77], [3.901, 4.363, 23.716], [9.082, 5.079, 19.321], [7.048, 4.604, 13.121], [0.397, 9.609, 23.714], [3.899, 5.737, 22.244], [7.281, 5.347, 16.1], [7.081, 8.228, 19.626], [7.405, 1.922, 23.785], [3.902, 0.49, 22.256], [0.403, 4.365, 23.711], [5.446, 4.588, 19.425], [5.655, 9.576, 21.765], [2.152, 6.856, 21.946], [5.655, 3.072, 23.35], [2.154, 1.604, 21.962], [7.28, 5.373, 20.087], [5.651, 6.85, 21.954], [1.88, 5.857, 17.703], [2.148, 9.58, 21.76], [9.153, 4.329, 21.76], [2.154, 3.076, 23.346], [5.654, 1.601, 21.969], [2.092, 9.824, 19.479], [4.491, 2.169, 16.396], [9.152, 1.605, 21.964], [7.403, 0.487, 22.257], [9.27, 3.013, 19.241], [6.492, 9.96, 15.304], [5.929, 5.085, 17.578], [2.15, 8.32, 23.339], [6.202, 2.692, 19.141], [4.462, 1.636, 18.318], [0.4, 5.739, 22.238], [7.406, 4.362, 23.718], [9.145, 9.58, 21.763], [7.88, 1.572, 18.835], [9.87, 3.056, 16.193], [0.402, 7.169, 23.766], [8.131, 1.925, 16.882], [5.26, 8.533, 17.583], [0.171, 7.028, 14.432], [1.164, 9.475, 14.813], [8.989, 4.868, 17.225], [8.092, 6.01, 14.099], [2.655, 4.161, 16.38], [1.286, 2.946, 19.719], [9.216, 7.053, 18.723], [2.823, 7.565, 14.669], [7.969, 8.313, 13.779], [10.492, 7.352, 16.86], [9.206, 9.277, 15.636], [3.51, 9.251, 16.26], [0.668, 8.301, 19.878], [6.494, 1.921, 15.277], [0.73, 10.225, 12.087], [4.229, 2.386, 11.637], [10.026, 5.161, 13.725]]}, "structure_after_r2SCAN": {"cell_angstrom": [10.5, 10.5, 29.0], "elements": "O O Si O Si O O O O O Si Si O O O O O O O Si O O Si O O O O O Si O O O O Si O Si O Si O O Si O O O Si O O O Si O Si Si Si Si Si O O O O O O O O O Si Si Si Si O Si O Si O O O Hf O O O O O O O Hf Hf O O O O O Hf Hf O O O O O O Hf Hf O O Hf O Hf O O Hf Hf O Hf Hf O O Hf O Hf O O Hf O O O O O O Hf O Hf O O Hf O O O Hf O Hf Hf O O Hf Hf O O O O O O O Pm Pm O O Pm Pm O Pm O Pm Mg O Mg", "tags": "1110110010000111110001001100101010111010100110110100000000110000011111112122121211122221112122111121111112211221122212222121222211221112112221121111111111111111111", "positions_angstrom": [[0.778, 5.883, 11.932], [10.199, 4.286, 9.434], [2.388, 0.337, 9.406], [2.556, 7.418, 8.685], [2.061, 5.083, 11.276], [6.375, 2.527, 12.782], [2.048, 0.667, 7.858], [3.734, 3.728, 5.924], [1.375, 9.632, 9.818], [0.396, 8.59, 7.64], [4.088, 7.032, 8.334], [5.14, 9.681, 6.805], [4.251, 5.845, 7.247], [1.884, 3.623, 11.925], [9.374, 10.133, 13.446], [8.99, 4.441, 11.99], [0.249, 7.367, 9.94], [1.058, 8.426, 12.318], [7.866, 5.01, 7.535], [4.957, 4.532, 6.609], [5.914, 10.472, 8.007], [8.24, 10.478, 9.332], [1.022, 4.642, 8.498], [4.654, 8.32, 7.545], [6.431, 1.634, 10.307], [6.226, 9.035, 10.14], [7.579, 8.41, 7.836], [7.849, 2.363, 8.275], [9.95, 10.184, 14.983], [9.134, 9.117, 5.763], [0.355, 4.453, 15.2], [1.551, 3.405, 7.586], [7.517, 4.248, 9.897], [1.189, 8.236, 8.988], [5.301, 0.131, 12.067], [0.038, 7.325, 11.538], [4.42, 8.182, 11.688], [7.139, 3.821, 8.355], [3.415, 5.786, 11.74], [9.204, 5.132, 5.392], [1.295, 8.079, 13.955], [6.347, 9.361, 5.73], [3.873, 10.435, 6.132], [2.101, 5.023, 9.642], [4.893, 9.53, 10.936], [7.524, 7.031, 5.649], [6.014, 5.984, 12.085], [2.036, 1.711, 10.139], [2.306, 0.413, 6.274], [3.834, 10.229, 9.892], [7.704, 5.474, 5.987], [7.001, 9.549, 8.83], [0.225, 5.644, 5.78], [2.143, 3.384, 6.044], [7.676, 8.526, 6.21], [5.615, 3.677, 7.826], [6.231, 4.824, 5.58], [2.024, 1.841, 5.541], [4.866, 6.587, 9.675], [9.054, 2.212, 10.579], [0.423, 7.21, 5.324], [0.58, 5.734, 7.374], [1.295, 9.807, 5.608], [1.266, 4.502, 5.215], [0.193, 8.676, 6.049], [4.753, 6.604, 11.32], [9.029, 3.872, 10.494], [7.918, 1.523, 9.659], [9.051, 7.507, 11.968], [5.569, 1.707, 11.672], [3.244, 3.377, 18.655], [2.524, 2.155, 11.639], [8.793, 6.913, 21.736], [1.543, 8.367, 17.59], [7.044, 9.666, 23.51], [5.296, 8.377, 23.13], [5.827, 0.389, 17.857], [1.798, 4.394, 21.546], [3.273, 8.432, 19.556], [3.547, 1.983, 23.568], [0.717, 3.004, 17.358], [2.023, 1.065, 12.653], [2.61, 0.386, 17.615], [8.8, 3.135, 23.134], [0.045, 0.55, 22.036], [5.301, 4.385, 21.549], [0.049, 1.984, 23.563], [5.886, 4.461, 14.723], [0.337, 0.721, 19.869], [6.975, 0.351, 20.062], [8.794, 8.378, 23.128], [8.817, 8.878, 19.514], [3.541, 9.668, 23.504], [7.045, 7.226, 23.556], [3.653, 0.5, 19.883], [0.179, 5.475, 19.865], [3.502, 5.771, 19.902], [6.974, 7.438, 15.944], [7.045, 5.794, 22.03], [6.906, 9.246, 16.883], [8.489, 10.191, 18.064], [8.299, 3.376, 14.498], [5.165, 9.39, 19.415], [10.08, 1.153, 15.558], [1.873, 6.891, 19.245], [3.542, 7.228, 23.556], [3.545, 4.423, 23.502], [8.759, 5.142, 19.184], [7.119, 4.53, 13.123], [0.041, 9.669, 23.5], [3.544, 5.797, 22.03], [6.909, 5.486, 16.098], [6.858, 8.397, 19.226], [7.049, 1.981, 23.571], [3.546, 0.55, 22.042], [0.047, 4.424, 23.497], [5.095, 4.611, 19.294], [5.299, 9.636, 21.551], [1.796, 6.916, 21.732], [5.3, 3.132, 23.136], [1.798, 1.664, 21.748], [6.938, 5.454, 19.883], [5.295, 6.91, 21.74], [1.713, 5.815, 17.565], [1.793, 9.64, 21.546], [8.798, 4.389, 21.546], [1.798, 3.135, 23.132], [5.298, 1.66, 21.755], [1.782, 9.898, 19.265], [4.228, 2.296, 16.196], [8.796, 1.664, 21.75], [7.047, 0.547, 22.043], [8.994, 3.1, 19.069], [6.583, 10.104, 15.129], [5.5, 5.22, 17.468], [1.794, 8.38, 23.125], [5.856, 2.756, 18.963], [4.177, 1.676, 18.086], [0.044, 5.799, 22.024], [7.05, 4.422, 23.504], [8.789, 9.639, 21.55], [7.588, 1.649, 18.689], [9.556, 3.048, 16.081], [0.046, 7.228, 23.552], [7.735, 2.212, 16.771], [4.978, 8.66, 17.403], [0.064, 7.109, 14.306], [1.013, 9.579, 14.666], [8.68, 4.927, 17.054], [8.102, 5.931, 14.188], [2.397, 4.022, 16.386], [0.968, 3.016, 19.569], [8.973, 7.106, 18.454], [2.712, 7.66, 14.496], [7.918, 8.243, 13.833], [10.328, 6.831, 16.602], [9.148, 8.995, 15.764], [3.159, 9.121, 16.239], [0.372, 8.38, 19.753], [6.281, 1.939, 15.119], [0.562, 10.396, 12.495], [4.128, 2.404, 11.497], [10.0, 5.234, 13.612]]}, "notes_on_the_results": {"known_limit": "Where our DFT code holds a lanthanide's 4f shell in the core, it uses pslibrary's PAW files with an added f projector. That projector was set by agreement with VASP, so a repeat in VASP isn't wholly independent. "}, "run_times": ["melt and quench of 2 cells with the learned potential PET-MAD, 64 runs (163 atoms): 2,687 to 6,973 s each on 4 vCPUs (AMD EPYC, Intel Xeon).", "r²SCAN relaxation in our DFT code, 128 runs (163 atoms): 160 to 1,145 s each on 16 vCPUs (AMD EPYC, Intel Xeon).", "HSE06 single point in our DFT code, 4 runs (163 atoms): 549 to 961 s each on 16 vCPUs (AMD EPYC, Intel Xeon)."]}